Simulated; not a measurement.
{"fragment": "CH3N(CH2)CH2CH2N(CH3)CH3", "formula": "C6H15N2", "face": "CoSi₂(111)", "about": "Part of a network of reactions for the thermal atomic layer deposition of CoSi2 on itself. The slab was cut from the crystal at rev-vdW-DF2's lattice (a = 5.349 Å), and is 10.7 Å thick, with its lowest 50% of atoms held and Si outermost. In rev-vdW-DF2 it had the lowest surface energy of 18 endings of 9 low-index faces that aren't polar, each in its smallest cell, at chemical potentials midway between those of the film's equilibria with its two neighbouring solids. In rev-vdW-DF2's tests of this slab with Cl, CO and an adatom, a finer k-mesh than the energies' moved an energy of adsorption by up to 0.02 eV (1.6%), a wider cell (where the site was the same) by 0.01 eV (1.2%), and more held layers by 0.09 eV (7.5%), where the percentages are of those energies' mean size.", "method": "Plane-wave PAW DFT. rev-vdW-DF2 made the structures and vibrations, from starts that learned potentials proposed, and r²SCAN+rVV10, optB88-vdW and RPBE are single points on those structures. optB88-vdW is close kin to rev-vdW-DF2, so their agreement shows little, and RPBE has no dispersion, so it binds large fragments too weakly. A star marks what is adsorbed. Each fragment is alone in its cell on a clean face, where a film that grows is crowded and rough. Energies are electronic, with no zero-point energy unless they say so. The slab is Co36Si72, with its lowest 54 atoms held, in a cell of 1.12 nm² by 27.5 Å, with a dipole correction. Its k-mesh is 2×2 shifted for structures and 3×3 shifted for energies, which are extrapolated from a Gaussian smearing of 0.2 eV. Each energy had a search for lower electronic states. rev-vdW-DF2's also tested for a magnet, and the other methods have spin only where it found one. Free molecules and solids were relaxed in rev-vdW-DF2 too, in cells and meshes of their own, and each method has one cutoff for them and the slab. Atoms count as bonded within 1.22 times the sum of their covalent radii plus 0.1 Å, and hollows of different stacking aren't told apart. Wavenumbers are with the slab held still, so by the reduced mass the stretch of a bond to one of its atoms is too low, by up to about half where that atom is much the lighter.", "search": "The learned potential PET-MAD relaxed 112 starts, which were made by docking it at random sites. It then tried 96 changes to the lowest. Another learned potential relaxed 144 more starts. DFT relaxed 4 of the proposed structures.", "known_errors": ["Against 9 binding energies of H, O and small molecules on Ru, Rh and Ir, derived from measurements, the mean absolute error was 0.33 eV (29% of the mean size) in rev-vdW-DF2, 0.49 (43%) in r²SCAN+rVV10, 0.33 (29%) in optB88-vdW and 0.29 (25%) in RPBE. In rev-vdW-DF2, all of them were too strong. RPBE's error is mostly that of NH₃ and two alkanes, which it binds too weakly or not at all. In rev-vdW-DF2, 7 differences between them of over 0.2 eV (0.61 on average) were 25% off, and 100% had the right sign. So rev-vdW-DF2 missed our pass mark (0.2 eV and 25%, with differences under 50% off and 85% right in sign). Trends between faces are barely tested. No measured case had a halogen, a precursor or a large ligand, or was on Mo or a compound.", "A random 75 early fragments were searched again, about three times as hard and from another seed. In rev-vdW-DF2 that found a state over 0.1 eV lower (3% of a mean formation energy) in 6 of them, by at most 0.8 eV. The larger ones among them had had about 50 to 65 starts on PET-MAD, where later ones have 112."], "formation_energy_eV": {"reaction": "6 CH4(g) + 2 NH3(g) → CH3N(CH2)CH2CH2N(CH3)CH3* + 7.5 H2(g)", "rev-vdW-DF2": 4.72, "r²SCAN+rVV10": 5.2, "optB88-vdW": 4.71, "RPBE": 7.88, "range": "3.17 eV, 56% of their mean size (0.49 eV without RPBE)", "signs": "agree"}, "in_rev-vdW-DF2": {"bonded": "C to 1 Co; N to 1 Si (×2)", "bonds_to_the_slab_Å": {"C1–Co(s)": [2.08], "N4–Si(s)": [1.99], "N15–Si(s)": [2.24]}, "own_bonds_Å": {"C1–N4": 1.52, "N4–C5": 1.48, "N4–C9": 1.48, "C9–C12": 1.52, "C12–N15": 1.48, "N15–C16": 1.48, "N15–C20": 1.48}, "bader_charge_e": -0.41, "bader_charges_e": {"C1": -0.01, "N4": -1.14, "C5": 0.29, "C9": 0.28, "C12": 0.29, "N15": -1.03, "C16": 0.28, "C20": 0.29}, "work_function_eV": {"clean": 5.15, "with_it": 3.3}, "d_band_centre_of_the_bonded_atoms_when_clean_eV": -1.26, "largest_move_of_a_slab_atom_Å": 0.24, "wavenumbers_cm-1": "81 98 112 131 163 189 201 210 244 256 286 293 314 356 368 419 441 478 513 547 690 772 792 843 911 979 1010 1033 1058 1070 1083 1107 1139 1146 1172 1176 1230 1265 1278 1304 1332 1381 1386 1392 1406 1413 1416 1421 1428 1431 1434 1446 1447 1452 2885 2900 2903 2906 2911 2922 2937 2951 2964 2993 2998 3008 3031 3039 3041", "poses_and_their_eV_above_it_on_the_structures_mesh": [["C to 1 Co; N to 1 Si (×2)", 0.0], ["C to 1 Co and 1 Si; N to 1 Si (×2)", 0.02], ["C to 1 Si; N to 1 Si", 0.06]], "structure_Å": "C1 0.00 0.00 1.53; H2 -0.53 0.67 2.23; H3 -0.38 -1.02 1.68; N4 1.46 -0.06 1.95; C5 1.74 -1.11 2.94; H6 1.43 -2.08 2.52; H7 2.82 -1.16 3.15; H8 1.19 -0.91 3.87; C9 1.86 1.28 2.44; H10 1.24 1.51 3.32; H11 1.57 2.00 1.65; C12 3.34 1.42 2.74; H13 3.55 1.30 3.83; H14 3.91 0.64 2.20; N15 3.90 2.72 2.30; C16 5.32 2.76 2.69; H17 5.76 3.70 2.35; H18 5.86 1.92 2.22; H19 5.40 2.68 3.79; C20 3.19 3.87 2.89; H21 3.26 3.84 3.99; H22 2.14 3.88 2.58; H23 3.66 4.80 2.52; Co(s) -0.12 0.61 -0.45; Si(s) 1.90 -0.42 0.05; Si(s) 3.73 2.85 0.07"}, "run_times": ["a search for a fragment's poses with the learned potential PET-MAD (131 atoms): 1,057 s on 16 vCPUs (AMD EPYC).", "relaxations with a learned potential, and not DFT (131 atoms): 32 s on one shared H100.", "rev-vdW-DF2 relaxation of a slab, 5 runs (108 to 131 atoms): 32 to 143 s each on 16 vCPUs (AMD EPYC, Intel Xeon).", "rev-vdW-DF2 single point on a slab, with a search for lower electronic states, 4 runs (108 to 131 atoms): 19 to 385 s each on 16 vCPUs (AMD EPYC).", "r²SCAN+rVV10 single point on a slab, with a search for lower electronic states, 2 runs (108 to 131 atoms): 115 to 155 s each on 16 vCPUs (AMD EPYC).", "optB88-vdW single point on a slab, with a search for lower electronic states, 2 runs (108 to 131 atoms): 45 to 163 s each on 16 vCPUs (AMD EPYC, Intel Xeon).", "RPBE single point on a slab, with a search for lower electronic states, 2 runs (108 to 131 atoms): 34 to 37 s each on 16 vCPUs (AMD EPYC).", "rev-vdW-DF2 force constants of an adsorbate by finite differences in the DFT code, 4 runs (131 atoms): 450 to 622 s each on 16 vCPUs (AMD EPYC)."]}